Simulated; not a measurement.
{"formula": "TbOCl", "space_group": "P4/nmm", "property": "refractive index and optical absorption", "method": {"name": "r²SCAN by independent particles, moved to HSE06's gap, without excitons, local fields, phonons or spin–orbit coupling", "program": "our DFT code"}, "notes": ["The 4f electrons of Tb are held in the core, so every transition from or to them is missing, and the real crystal can absorb light below these onsets.", "The onsets share the error of HSE06's gap. In our tests on 19 crystals other than halides to which it gave over 6 eV, HSE06 missed the measured gap, mostly an edge of absorption, by 0.65 eV on average, and was usually too narrow.", "The remaining notes are on the crystal's structure and ground state.", "Tb is calculated as trivalent, with its 4f electrons held in the core, so their moment and levels are left out. Its PAW file is pslibrary's, regenerated with an added f projector that was set by agreement with VASP.", "Tb's filled 4f level can really lie above the anions' bands, and narrow the gap greatly.", "The gap in r²SCAN is usually too narrow, unless a real 4f level lies inside it."], "structure": {"origin_choice": 2, "cell": {"a": 3.903, "c": 6.687}, "sites": [["Tb", "2c", 0.25, 0.25, 0.1687], ["O", "2a", 0.75, 0.25, 0], ["Cl", "2c", 0.25, 0.25, 0.6293]], "relaxed_in": "r²SCAN", "starting_structure": "a calculated one from the Open Quantum Materials Database"}, "values": {"refractive_index_at_long_wavelengths": 1.98, "electronic_permittivity": 3.93, "refractive_index_at_589_nm": 2.01, "refractive_index_at_589_nm_by_polarisation": {"across c": 2.03, "along c": 1.98}, "birefringence_at_long_wavelengths": 0.041, "birefringence_at_589_nm": 0.043, "abbe_number": 46, "onset_of_direct_absorption_at_1_per_μm_eV": 7.02, "onset_above_band_gap_eV": 0.6, "onset_of_direct_absorption_at_10_per_μm_eV": 7.26, "direct_absorption_at_589_nm_per_μm": 0, "efficiency_of_an_ideal_solar_cell_0.5_μm_thick_by_direct_absorption_percent": 0.0}, "ground_state": {"method": "r²SCAN", "program": "our DFT code", "energy_above_hull_meV_per_atom": 0, "magnetic_order_without_4f_moments": "none"}, "notes_on_the_results": {"notes": ["Every transition is moved up by 0.87 eV, which makes the least direct gap 6.42 eV, as in HSE06. That is also its band gap.", "The transition across r²SCAN's least direct gap, at Γ, is forbidden or nearly so: its Kane energy 2|p|²/m is under 0.01 eV. The first transition at that point whose mean Kane energy is 1 eV or more lies 1.02 eV higher.", "Direct absorption that is under 1 per μm, but can still matter in a thick piece, begins at the least direct gap of 6.42 eV.", "Some polarisation reaches 1 per μm at 6.99 eV, and at 7.09 eV all of them do, a spread of 0.10 eV. By axis, it is first reached at 6.99 eV across c and 7.09 eV along c.", "Up to 13 eV, the mean ε₂, smoothed, has peaks of 8.9 at 9.3 eV and 7.4 at 10.6 eV."], "on_the_method": {"known_error": "We have no test with 4f electrons held in the core, and in our tests on 54 other crystals with direct gaps over 1.2 eV, it missed the refractive index measured below the gap by 3% on average."}}, "run_times": {"this_property": ["Our DFT code, HSE06 single point with band energies (6 atoms, 75 k-points, bands at 6 k-points): 42 s on 16 vCPUs (AMD EPYC).", "Our DFT code, r²SCAN single point with independent-particle optics, 2 runs (6 atoms, 150 k-points): 7 s (1 k-point for the optics, 25 empty bands) and 55 s (33 empty bands) on 4 vCPUs (AMD EPYC).", "Together these used 15 vCPU-minutes."]}}